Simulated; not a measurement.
{"formula": "Na4AgPd3O8", "space_group": "C2/m", "property": "magnetic ground state among collinear orders", "method": {"name": "r²SCAN", "program": "dft", "known_error": "On insulators without a U in our tests, it told rightly whether a magnet has a net moment or is an antiferromagnet in 124 of 135, missed measured ordered moments by 0.4 μB on average, and gave an order to 9 of 22 that really have none. Its competing phases and elements may have used any of our builds. Put on one zero, their energies agreed within 0.13 meV per atom in nine of ten, but about one magnetic run in fifty ended in another state."}, "notes": ["The moments are spins alone, and a site's is that within a sphere whose radius is about 0.4 of its atom's shortest bond.", "A label such as O3 counts that element's sites, in the structure's order."], "caution": "Some of these results are doubtful; see the notes after them.", "values": {"magnetic_order": "antiferromagnetic", "kind_of_order_is_decided_in_this_method": true, "net_moment_μB_per_formula_unit": 0.0, "site_moments_μB": {"Ag": [0.39, -0.39], "O3": [0.13, -0.13]}, "list_of_orders": [{"order": "the ground state's order (spins opposed in all of the Ag–Ag pairs at 6.05 Å, all at 6.09 Å and half at 6.55 Å)", "energy_meV_per_magnetic_atom": -23}, {"order": "spins opposed in none of the Ag–Ag pairs at 6.05 Å, all at 6.09 Å and half at 6.55 Å", "energy_meV_per_magnetic_atom": -22}, {"order": "spins opposed in all of the Ag–Ag pairs at 6.05 Å, none at 6.09 Å and all at 6.55 Å", "energy_meV_per_magnetic_atom": -0.7}, {"order": "parallel spins", "energy_meV_per_magnetic_atom": 0}]}, "structure": {"cell": {"a": 11.608, "b": 6.087, "c": 6.059, "beta": 116.93}, "sites": [["Na", "2a", 0, 0, 0], ["Na", "2b", 0, 0.5, 0], ["Na", "4f", 0.25, 0.25, 0.5], ["Ag", "2c", 0, 0, 0.5], ["Pd", "2d", 0, 0.5, 0.5], ["Pd", "4e", 0.25, 0.25, 0], ["O", "4i", 0.2162, 0, 0.1839], ["O", "4i", 0.272, 0, 0.8017], ["O", "8j", 0.0576, 0.263, 0.7634]], "relaxed_in": "r²SCAN", "starting_structure": "a calculated one from the Alexandria database"}, "ground_state": {"method": "r²SCAN", "program": "dft", "energy_above_hull_meV_per_atom": 39}, "notes_on_the_results": {"notes": ["By their coarse meshes of k-points, the list's energies can be several meV off.", "Spins are opposed in all of the Ag–Ag pairs at 6.06 Å and in all at 6.09 Å. The spins form alternating (1 1 −1) layers, 4.3 Å apart. With its spins parallel, the net moment is 1.00 μB per formula unit, which counts the spin outside the spheres too.", "This is the lowest state found from seven collinear starts. The list's distances and energies, per Ag, are from rougher runs with fewer k-points, on the structure relaxed from parallel spins. With the two compared states relaxed and with the full k-points, this state lies 23 meV per Ag below parallel spins. The list leaves out further states, from +3.7 up.", "Without a U, the gap in r²SCAN of a compound with moments on an open d shell can be several times too narrow."]}}